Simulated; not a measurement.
{"material": "Au(001) on Hf-ended HfB₂(0001) (aluminium diboride structure)", "family": "metal films on borides", "design": {"metal": "Au(001)", "substrate": "HfB2(0001):Hf"}, "interface": "Au(001) on Hf-ended HfB₂(0001) (aluminium diboride structure)", "metal_structure": "fcc", "model": "A clean film on a clean face, at 0 K. It is strained to a common cell with at least six of its atoms to a layer, and never to a smaller one or a multiple of that, even where the two lattices match, so it usually meets the face at many different sites. The work of adhesion is the work to part them, or twice the metal's surface energy if that is less. The contact angle follows from it by the Young–Dupré equation.", "method": "r²SCAN+rVV10 with PAW at 450 eV, in the DFT code. The learned potential PET-MAD searched for the face's reconstruction and the film's placing, and DFT relaxed the lowest that it found, with the ceramic's lower half held and the film's outer layers rigid. There is no dipole correction. Each material's crystal and surface energy, and an insulator's band edges, were calculated once beforehand, and aren't among this design's timed runs.", "check_against_measurements": {"summary": "The work of adhesion was compared with published wetting, mostly read at second hand (Samsonov 1973, Passerone 2006 and 2007, and others). Nearly all is of liquid drops, whose works were divided by 0.78, the median ratio of the liquids' measured tensions to the calculated surface energies. On 18 pairs, changes were 1.21 J/m² off, against 1.36 for predicting none. All 18 were calculated to wet fully, though 13 were measured at over 90°, perhaps on oxidised faces. Each value is then twice the metal's surface energy, whatever the substrate. With one disputed pair, Cu on TiB₂, the method is no better than predicting no change. The height is unchecked. Those pairs are all on TiB₂, ZrB₂ and HfB₂, so the other borides are unchecked, as are films of Sb, Bi and compounds.", "properties": {"work of adhesion": {"bar": "missed, with an error in a change of 1.21 J/m² where at most 0.45 was allowed, and 55% of signs right where 80% were needed", "least_change_taken_as_resolved": "1.3 J/m²"}}}, "known_limit": "The work to part is the strained film's, while the metal's surface energy is the unstrained one. The contact angle, the cap on the work of adhesion and any interface energy therefore mix the two, and may be biased where the strain changes the film's area by over 5%, as it does in this cell. The size of that bias wasn't calculated.", "work_of_adhesion_J_per_m2": 2.79, "work_to_part_J_per_m2": 4.47, "work_to_part_before_sides_relax_J_per_m2": 4.52, "work_to_part_by_PET_MAD_J_per_m2": 4.09, "contact_angle_degrees": 0, "metal_surface_energy_J_per_m2": 1.39, "ceramic_surface_energy_mean_of_both_faces_J_per_m2": 4.41, "first_layer_above_highest_ceramic_atom_angstrom": 2.29, "first_layer_to_nearest_ceramic_atom": {"Au–Hf": {"least_angstrom": 2.74, "mean_angstrom": 2.77}, "Au–B": {"least_angstrom": 4.01, "mean_angstrom": 4.06}}, "in_the_top_angstrom_of_a_cell_of_the_bare_face": "1 Hf", "area_angstrom2": 76.5, "film_principal_strains": [-0.0277, -0.0644], "angle_as_laid_between_film_shortest_in_plane_bond_and_face_shortest_repeat_degrees": 0.0, "k_mesh": [5, 2, 1], "structure_relaxed_by_PET_MAD": {"cell_angstrom": [[4.699, 2.713, 0.0], [-9.397, 10.851, 0.0], [0.0, 0.0, 28.543]], "elements": ["Hf", "Hf", "Hf", "Hf", "Hf", "Hf", "Hf", "Hf", "Hf", "B", "B", "B", "B", "B", "B", "B", "B", "B", "B", "B", "B", "B", "B", "B", "B", "B", "B", "Hf", "Hf", "Hf", "Hf", "Hf", "Hf", "Hf", "Hf", "Hf", "B", "B", "B", "B", "B", "B", "B", "B", "B", "B", "B", "B", "B", "B", "B", "B", "B", "B", "Hf", "Hf", "Hf", "Hf", "Hf", "Hf", "Hf", "Hf", "Hf", "B", "B", "B", "B", "B", "B", "B", "B", "B", "B", "B", "B", "B", "B", "B", "B", "B", "B", "Au", "Au", "Au", "Au", "Au", "Au", "Au", "Au", "Au", "Au", "Au", "Au", "Au", "Au", "Au", "Au", "Au", "Au", "Au", "Au", "Au", "Au", "Au", "Au", "Au", "Au", "Au", "Au", "Au", "Au", "Au", "Au", "Au", "Au", "Au", "Au", "Au", "Au", "Au", "Au"], "positions_angstrom": [[-6.278, 10.881, 14.052], [-4.714, 8.172, 14.024], [-3.117, 10.83, 14.058], [-3.138, 5.444, 14.012], [-1.556, 8.128, 14.091], [-1.554, 2.699, 14.012], [0.001, 5.432, 14.102], [-9.379, 10.826, 14.028], [1.557, 2.734, 14.086], [-6.269, 9.05, 12.353], [-4.705, 6.334, 12.358], [-3.127, 9.043, 12.357], [-3.136, 3.617, 12.362], [-1.561, 6.334, 12.362], [3.132, 3.613, 12.357], [0.004, 3.623, 12.361], [-4.696, 11.752, 12.354], [-7.831, 11.763, 12.356], [-4.7, 9.955, 12.353], [-3.13, 7.243, 12.358], [-1.567, 9.944, 12.357], [-1.561, 4.526, 12.363], [-0.004, 7.233, 12.362], [0.006, 1.808, 12.357], [1.561, 4.522, 12.361], [-7.827, 9.944, 12.353], [-6.269, 12.664, 12.356], [-6.266, 10.854, 10.627], [-4.699, 8.141, 10.629], [-3.132, 10.852, 10.627], [-3.132, 5.428, 10.632], [-1.566, 8.14, 10.628], [-1.566, 2.716, 10.632], [-0.001, 5.428, 10.629], [0.0, 0.002, 10.629], [1.565, 2.716, 10.628], [-6.265, 9.042, 8.891], [-4.698, 6.33, 8.891], [-3.132, 9.042, 8.891], [-3.132, 3.617, 8.891], [-1.566, 6.33, 8.891], [3.132, 3.617, 8.891], [0.0, 3.617, 8.891], [-4.698, 11.755, 8.891], [1.566, 0.904, 8.891], [-4.698, 9.947, 8.891], [-3.132, 7.234, 8.891], [-6.265, 7.234, 8.891], [-1.566, 4.521, 8.891], [0.0, 7.234, 8.891], [0.0, 1.808, 8.891], [1.566, 4.521, 8.891], [-7.831, 9.947, 8.891], [3.132, 1.808, 8.891], [-6.265, 10.851, 7.114], [-4.698, 8.138, 7.114], [-3.132, 10.851, 7.114], [-3.132, 5.425, 7.114], [-1.566, 8.138, 7.114], [-1.566, 2.713, 7.114], [-0.0, 5.425, 7.114], [0.0, 0.0, 7.114], [1.566, 2.713, 7.114], [-6.264, 9.043, 5.5], [-4.698, 6.33, 5.5], [-3.132, 9.043, 5.5], [-3.132, 3.617, 5.5], [-1.566, 6.33, 5.5], [3.133, 3.617, 5.5], [0.001, 3.617, 5.5], [-4.698, 11.755, 5.5], [1.567, 0.905, 5.5], [-4.699, 9.946, 5.5], [-3.133, 7.233, 5.5], [-1.567, 9.946, 5.5], [-1.567, 4.521, 5.5], [-0.001, 7.233, 5.5], [-0.001, 1.808, 5.5], [1.566, 4.521, 5.5], [-7.832, 9.946, 5.5], [3.132, 1.808, 5.5], [-6.134, 13.31, 16.407], [-7.543, 15.754, 16.397], [-8.948, 18.192, 16.396], [-10.356, 20.636, 16.405], [-11.775, 23.091, 16.415], [-3.787, 14.697, 16.412], [-5.177, 17.14, 16.398], [-11.272, 16.853, 16.397], [-12.685, 19.274, 16.408], [-14.109, 21.711, 16.416], [-6.552, 11.442, 18.732], [-7.966, 13.881, 18.738], [-9.38, 16.32, 18.742], [-10.784, 18.765, 18.738], [-12.189, 21.209, 18.733], [-4.205, 12.802, 18.724], [-5.62, 15.241, 18.715], [-7.032, 17.677, 18.71], [-8.434, 20.118, 18.714], [-9.839, 22.562, 18.722], [-6.06, 13.355, 20.993], [-7.47, 15.796, 20.993], [-8.879, 18.238, 20.993], [-10.289, 20.679, 20.993], [-11.698, 23.121, 20.993], [-3.711, 14.712, 20.993], [-5.12, 17.153, 20.993], [-11.228, 16.882, 20.993], [-12.638, 19.323, 20.993], [-14.048, 21.764, 20.993], [-6.53, 11.456, 23.043], [-7.939, 13.898, 23.043], [-9.349, 16.339, 23.043], [-10.758, 18.78, 23.043], [-12.168, 21.222, 23.043], [-4.181, 12.812, 23.043], [-5.59, 15.254, 23.043], [-7.0, 17.695, 23.043], [-8.409, 20.137, 23.043], [-9.819, 22.578, 23.043]]}, "structure_relaxed_by_DFT": {"cell_angstrom": [[4.699, 2.713, 0.0], [-9.397, 10.851, 0.0], [0.0, 0.0, 28.543]], "elements": ["Hf", "Hf", "Hf", "Hf", "Hf", "Hf", "Hf", "Hf", "Hf", "B", "B", "B", "B", "B", "B", "B", "B", "B", "B", "B", "B", "B", "B", "B", "B", "B", "B", "Hf", "Hf", "Hf", "Hf", "Hf", "Hf", "Hf", "Hf", "Hf", "B", "B", "B", "B", "B", "B", "B", "B", "B", "B", "B", "B", "B", "B", "B", "B", "B", "B", "Hf", "Hf", "Hf", "Hf", "Hf", "Hf", "Hf", "Hf", "Hf", "B", "B", "B", "B", "B", "B", "B", "B", "B", "B", "B", "B", "B", "B", "B", "B", "B", "B", "Au", "Au", "Au", "Au", "Au", "Au", "Au", "Au", "Au", "Au", "Au", "Au", "Au", "Au", "Au", "Au", "Au", "Au", "Au", "Au", "Au", "Au", "Au", "Au", "Au", "Au", "Au", "Au", "Au", "Au", "Au", "Au", "Au", "Au", "Au", "Au", "Au", "Au", "Au", "Au"], "positions_angstrom": [[-6.283, 10.885, 14.059], [-4.708, 8.159, 14.024], [-3.11, 10.816, 14.065], [-3.132, 5.43, 14.0], [-1.55, 8.114, 14.082], [-1.559, 2.707, 14.003], [0.0, 5.429, 14.084], [-9.381, 10.828, 14.03], [1.552, 2.743, 14.08], [-6.267, 9.046, 12.374], [-4.702, 6.329, 12.368], [-3.126, 9.04, 12.372], [-3.136, 3.614, 12.363], [-1.559, 6.331, 12.367], [3.132, 3.613, 12.369], [0.005, 3.622, 12.368], [-4.695, 11.75, 12.374], [-7.83, 11.761, 12.374], [-4.699, 9.952, 12.374], [-3.128, 7.239, 12.368], [-1.565, 9.941, 12.373], [-1.56, 4.525, 12.363], [-0.002, 7.23, 12.368], [0.006, 1.809, 12.37], [1.562, 4.522, 12.368], [-7.826, 9.942, 12.376], [-6.268, 12.664, 12.374], [-6.265, 10.853, 10.644], [-4.699, 8.141, 10.643], [-3.13, 10.849, 10.643], [-3.132, 5.427, 10.641], [-1.565, 8.137, 10.638], [-1.564, 2.711, 10.641], [0.001, 5.426, 10.636], [0.002, -0.002, 10.644], [1.566, 2.714, 10.639], [-6.265, 9.042, 8.891], [-4.698, 6.33, 8.891], [-3.132, 9.042, 8.891], [-3.132, 3.617, 8.891], [-1.566, 6.33, 8.891], [3.132, 3.617, 8.891], [0.0, 3.617, 8.891], [-4.698, 11.755, 8.891], [1.566, 0.904, 8.891], [-4.698, 9.947, 8.891], [-3.132, 7.234, 8.891], [-6.265, 7.234, 8.891], [-1.566, 4.521, 8.891], [0.0, 7.234, 8.891], [0.0, 1.808, 8.891], [1.566, 4.521, 8.891], [-7.831, 9.947, 8.891], [3.132, 1.808, 8.891], [-6.265, 10.851, 7.114], [-4.698, 8.138, 7.114], [-3.132, 10.851, 7.114], [-3.132, 5.425, 7.114], [-1.566, 8.138, 7.114], [-1.566, 2.713, 7.114], [0.0, 5.425, 7.114], [0.0, 0.0, 7.114], [1.566, 2.713, 7.114], [-6.264, 9.043, 5.5], [-4.698, 6.33, 5.5], [-3.132, 9.043, 5.5], [-3.132, 3.617, 5.5], [-1.566, 6.33, 5.5], [3.133, 3.617, 5.5], [0.001, 3.617, 5.5], [-4.698, 11.755, 5.5], [1.567, 0.905, 5.5], [-4.699, 9.946, 5.5], [-3.133, 7.233, 5.5], [-1.567, 9.946, 5.5], [-1.567, 4.521, 5.5], [-0.001, 7.233, 5.5], [-0.001, 1.808, 5.5], [1.566, 4.521, 5.5], [-7.832, 9.946, 5.5], [3.132, 1.808, 5.5], [-6.114, 13.357, 16.391], [-7.528, 15.785, 16.378], [-8.953, 18.209, 16.369], [-10.341, 20.642, 16.388], [-11.72, 23.068, 16.402], [-3.708, 14.655, 16.38], [-5.123, 17.111, 16.354], [-11.268, 16.861, 16.358], [-12.688, 19.329, 16.373], [-14.102, 21.775, 16.395], [-6.565, 11.453, 18.684], [-7.971, 13.893, 18.689], [-9.382, 16.322, 18.688], [-10.788, 18.752, 18.689], [-12.192, 21.19, 18.687], [-4.203, 12.784, 18.666], [-5.611, 15.232, 18.632], [-7.028, 17.677, 18.612], [-8.443, 20.123, 18.626], [-9.853, 22.572, 18.66], [-6.079, 13.344, 20.876], [-7.489, 15.785, 20.876], [-8.898, 18.226, 20.876], [-10.308, 20.668, 20.876], [-11.718, 23.109, 20.876], [-3.73, 14.7, 20.876], [-5.14, 17.141, 20.876], [-11.248, 16.87, 20.876], [-12.657, 19.312, 20.876], [-14.067, 21.753, 20.876], [-6.549, 11.445, 22.926], [-7.959, 13.886, 22.926], [-9.368, 16.328, 22.926], [-10.778, 18.769, 22.926], [-12.187, 21.21, 22.926], [-4.2, 12.801, 22.926], [-5.61, 15.242, 22.926], [-7.019, 17.684, 22.926], [-8.429, 20.125, 22.926], [-9.838, 22.567, 22.926]]}, "work_of_adhesion_is_capped": "The calculated work to part is larger than the metal's own work of cohesion, so the work of adhesion is the latter. The work to part is the interface's, and a margin of under about 0.1 J/m² doesn't settle which would break first.", "run_times": ["search of a film's placings with PET-MAD (121 atoms): 63 s on 16 vCPUs (AMD EPYC).", "r²SCAN+rVV10 relaxation of a slab, 5 runs (40 to 121 atoms): 54 to 401 s each on 16 vCPUs (AMD EPYC, Intel Xeon)."]}